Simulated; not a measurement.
{"formula": "Si3N4", "space_group": "P31c", "property": "a dopant's or impurity's charge states, levels and formation energy", "of": {"defect": "interstitial K"}, "series": ["Guests between the atoms in Si3N4 (P31c)", "K between the atoms in different crystals"], "results": {"r²SCAN": {"method": {"name": "r²SCAN supercell at one k-point, searched from several starting structures in PBEsol, corrected for its size, and set against HSE06's band edges, with the energies of the states that are stable or nearly so from a larger supercell of 168 atoms", "program": "VASP 6.6.1 for the supercells and the alignment of the band edges, and our DFT code for the host's permittivities, gap in HSE06 and competing phases, with our own scripts for the search, the relaxations and the size correction", "known_error": "As it's run here, against 10 measured levels of interstitials (all in Si or Ge), this method was 0.08 eV off on average, or 7% of the gap (18% at worst), where guessing mid-gap is 27% off. Any that it didn't find in the gap (2) count as at its edge. That passed our mark. The tests of the method as it's run here weren't blind: the calculation, and our rules for which values count, were refined after results on those cases had been seen, though nothing was fitted to them. Formation energies were checked only for 8 interstitial 3d metals in Si, and were 0.43 eV (16%) from measured ones on average, and mostly too low.", "formation_energies": "They are VASP's, all shifted by under 0.01 eV, which is our DFT code's difference from it on single points at a charge of +1, each with its own elements. That is because VASP's PAW files here are lighter."}, "values": {"host_band_gap_in_HSE06_eV": 6.13, "stable_charges": [1], "further_charges_may_be_stable": true, "transition_levels": [], "formation_energy_with_fermi_level_at_valence_band_top_eV": {"+1": -2.2}, "formation_energy_with_fermi_level_in_mid_gap_eV": 0.87, "growth_for_these_energies": {"favours_the_defect": "most", "chemical_potentials_from_elements_at_0_K_eV": {"K": -0.13}, "in_equilibrium_with": ["solid KSi from the Materials Project", "solid KSi₂N₃ (structure by analogy)"]}}, "bader_charges": {"method": "Bader's partition of r²SCAN's density in our DFT code, on VASP's structures and spins, in units of e. They are usually much smaller than formal charges.", "by_the_cell's_charge": {"+1": {"guest": 0.75, "nearest_neighbours": [{"element": "Si", "count": 3, "mean_charge": 3.2, "in_the_perfect_crystal": 3.21}, {"element": "N", "count": 7, "mean_charge": -2.4, "in_the_perfect_crystal": -2.41}]}, "−1": {"guest": 0.74, "nearest_neighbours": [{"element": "Si", "count": 3, "mean_charge": 3.19, "in_the_perfect_crystal": 3.21}, {"element": "N", "count": 7, "mean_charge": -2.41, "in_the_perfect_crystal": -2.41}]}}}, "second_code": {"method": "Our DFT code repeated the stable states in r²SCAN as single points on VASP's structures and spins, with its own PAW files and its own energies of the elements. It then searched each for a lower electronic state, with the spin free and the atoms held. The structures, the band edges, any change in a larger supercell and any hydrogen-like estimate are taken from the first calculation, so those aren't checked.", "formation_energy_from_the_elements_in_mid_gap": {"VASP_eV": 0.74, "dft_eV": 0.74, "difference_as_percent": 0.1}, "search_by_charge": {"+1": "It found no state more than 0.05 eV lower.", "−1": "It found no state more than 0.05 eV lower."}}}, "HSE06": {"method": {"name": "HSE06 supercell at one k-point, with the atoms relaxed from where r²SCAN left them after a search in PBEsol, and corrected for its size, with r²SCAN's changes of energy in a larger supercell of 168 atoms", "program": "Our DFT code, after the semilocal runs in VASP 6.6.1, with our own scripts for the search, the relaxations and the size correction", "known_error": "As it's run here, against 9 measured levels of interstitials (all in Si or Ge), this method was 0.13 eV off on average, or 12% of the gap (28% at worst), where guessing mid-gap is 26% off. Any that it didn't find in the gap (2) count as at its edge. That missed our pass mark, since it lacked over a fifth of the levels. It gave no value for 1 more. The tests of the method as it's run here weren't blind: the calculation, and our rules for which values count, were refined after results on those cases had been seen, though nothing was fitted to them."}, "values": {"host_band_gap_eV": 6.13, "stable_charges": [1], "further_charges_may_be_stable": true, "transition_levels": []}}, "DD-RSH-CAM": {"method": {"name": "DD-RSH-CAM supercell at one k-point, with the atoms relaxed from where r²SCAN left them after a search in PBEsol, and corrected for its size, with r²SCAN's changes of energy in a larger supercell of 168 atoms", "program": "Our DFT code, after the semilocal runs in VASP 6.6.1, with our own scripts for the search, the relaxations and the size correction", "known_error": "As it's run here, against 9 measured levels of interstitials (all in Si or Ge), this method was 0.23 eV off on average, or 20% of the gap (54% at worst), and mostly too high, where guessing mid-gap is 26% off. Any that it didn't find in the gap (2) count as at its edge. That missed our pass mark, since it lacked over a fifth of the levels. It gave no value for 1 more. The tests of the method as it's run here weren't blind: the calculation, and our rules for which values count, were refined after results on those cases had been seen, though nothing was fitted to them."}, "values": {"host_band_gap_eV": 7.26, "stable_charges": [1], "further_charges_may_be_stable": true, "transition_levels": []}}}, "agreement": "The functionals r²SCAN, HSE06 and DD-RSH-CAM agree that this defect can turn positive (a donor level), and that it is stable at a charge of +1. A level counts here however deep it is, and needn't dope the crystal. Further charges may be stable in each. These results aren't independent: the hybrids start from r²SCAN's structures and spins, or from each other's, and try no other charge, and r²SCAN takes HSE06's band edges.", "formation_energy_from_the_elements_in_mid_gap": {"about": "The guest comes from its element at 0 K, and any atom that it replaces returns to its own, so no compound limits their chemical potentials. The Fermi level is in the middle of HSE06's gap, and each method has its own lowest charge there. The elements have r²SCAN's structures and magnetic orders in each method, but for weak moments and moves worth under 0.05 eV, and any change that r²SCAN found in a larger supercell is added in each. Unless it's noted otherwise, the r²SCAN and rev-vdW-DF2 values are VASP's, shifted by our DFT code's difference from it on single points in r²SCAN. The HSE06 value comes from the same code and supercells as its levels, with no dispersion forces. The rev-vdW-DF2 value comes from single points in VASP on r²SCAN's structures and spins, at each charge within 0.5 eV of the lowest in r²SCAN. HSE06's and rev-vdW-DF2's formation energies haven't been checked against measurements.", "r²SCAN": {"program": "VASP, shifted towards our DFT code", "charge": 1, "energy_eV": 0.74}, "HSE06": {"program": "our DFT code", "charge": 1, "energy_eV": 1.06, "by_charge_with_fermi_level_at_valence_band_top_eV": {"+1": -2.01}}, "rev-vdW-DF2": {"program": "VASP, shifted towards our DFT code", "charge": 1, "energy_eV": 0.65}, "agreement": {"on_the_sign": "they agree", "spread_eV": 0.41, "spread_as_percent_of_the_mean_size": 50}}, "explaining_quantities": {"about": "These are for the first supercell, and the charges that came out stable, except those whose energy is only an estimate. Each functional relaxes from the last one's structure, and stops once it's predicted to gain under 8 meV more (16 in r²SCAN, after its first step), so distances may be a few hundredths of an Å off its own minimum, or still the last one's. One k-point can split bonds that should be equal, by as much as 6% for a soft centre in a narrow gap, and so a splitting of that size doesn't show a real distortion. A guest's move off its site may be false too. Orbitals are Kohn–Sham ones at the supercell's one k-point, which misses the band edges, and count from that functional's own valence-band top with no correction for the cell's charge, so they aren't transition levels. The nearest atoms needn't all be bonded.", "host_band_edges_on_r²SCAN's_structure_with_the_mean_potentials_aligned": {"r²SCAN": {"valence_band_top_eV": 0.0, "conduction_band_bottom_eV": 5.33}, "HSE06": {"valence_band_top_eV": -0.71, "conduction_band_bottom_eV": 5.42}}, "host_static_permittivity_in_r²SCAN_principal_values": [7.6, 7.8, 7.8], "r²SCAN": {"moments_and_shares": "within VASP's atomic spheres", "by_charge": {"+1": {"no_atom_moved_in_this_functional": true, "nearest_atoms_Å": {"N": [2.47, 2.65, 2.65, 2.65, 2.67, 2.67, 2.67, 3.05, 3.05], "Si": [2.88, 2.88, 2.88]}, "largest_move_of_a_host_atom_Å": 0.12, "the_cell's_moment_μB": 0, "highest_filled_orbital": {"eV": -0.16, "percent_on_the_guest": 0}, "lowest_empty_orbital": {"eV": 5.45, "percent_on_the_guest": 4}}, "-1": {"is_settled": false, "nearest_atoms_Å": {"N": [2.44, 2.64, 2.65, 2.66, 2.68, 2.68, 2.7, 2.99, 3.04], "Si": [2.9, 2.91, 2.91]}, "largest_move_of_a_host_atom_Å": 0.78, "the_cell's_moment_μB": 0, "highest_filled_orbital": {"eV": 2.24, "percent_on_the_guest": 0}, "lowest_empty_orbital": {"eV": 5.43, "percent_on_the_guest": 7}}}}, "HSE06": {"moments_and_shares": "Hirshfeld's and Voronoi's, in our DFT code", "by_charge": {"+1": {"no_atom_moved_in_this_functional": true, "nearest_atoms_Å": {"N": [2.47, 2.65, 2.65, 2.65, 2.68, 2.68, 2.67, 3.05, 3.05], "Si": [2.88, 2.89, 2.89]}, "largest_move_of_a_host_atom_Å": 0.12, "the_cell's_moment_μB": 0, "highest_filled_orbital": {"eV": -0.16, "percent_on_the_guest": 0}, "lowest_empty_orbital": {"eV": 6.26, "percent_on_the_guest": 1}}, "-1": {"is_settled": false, "nearest_atoms_Å": {"N": [2.45, 2.64, 2.65, 2.66, 2.67, 2.68, 2.7, 3.0, 3.04], "Si": [2.9, 2.91, 2.92]}, "largest_move_of_a_host_atom_Å": 0.8, "the_cell's_moment_μB": 0, "highest_filled_orbital": {"eV": 2.29, "percent_on_the_guest": 0}, "lowest_empty_orbital": {"eV": 6.24, "percent_on_the_guest": 2}}}}, "DD-RSH-CAM": {"moments_and_shares": "Hirshfeld's and Voronoi's, in our DFT code", "by_charge": {"+1": {"nearest_atoms_Å": {"N": [2.45, 2.65, 2.65, 2.65, 2.68, 2.68, 2.68, 3.05, 3.05], "Si": [2.88, 2.88, 2.88]}, "largest_move_of_a_host_atom_Å": 0.1, "the_cell's_moment_μB": 0, "highest_filled_orbital": {"eV": -0.16, "percent_on_the_guest": 0}, "lowest_empty_orbital": {"eV": 7.39, "percent_on_the_guest": 1}}, "-1": {"is_settled": false, "nearest_atoms_Å": {"N": [2.45, 2.64, 2.64, 2.67, 2.67, 2.69, 2.7, 3.0, 3.03], "Si": [2.89, 2.91, 2.91]}, "largest_move_of_a_host_atom_Å": 0.82, "the_cell's_moment_μB": 0, "highest_filled_orbital": {"eV": 2.45, "percent_on_the_guest": 0}, "lowest_empty_orbital": {"eV": 7.35, "percent_on_the_guest": 2}}}}}, "structure": {"host": {"relaxed_in": "r²SCAN", "relaxed_by": "our DFT code", "cell": {"a": 7.753, "c": 5.62}, "sites": [["Si", "6c", 0.082, 0.5124, 0], ["Si", "6c", 0.0863, 0.8328, 0.2922], ["N", "2a", 0, 0, 0.2929], ["N", "2b", "1/3", "2/3", 0.9444], ["N", "6c", 0.0034, 0.6852, 0.0387], ["N", "6c", 0.0456, 0.3902, 0.2727]], "starting_structure": "a calculated one from the Materials Project"}, "defect_in_r²SCAN": {"supercell_vectors_Å": [[3.876, -6.714, 5.62], [-7.753, 0.0, 5.62], [-3.876, -6.714, -5.62]], "the_16_nearest_atoms_from_the_guest_by_charge_Å": {"+1": [["N", 0.0, 0.0, 2.47], ["N", -1.18, -1.9, -1.43], ["N", -1.05, 1.97, -1.43], ["N", 2.23, -0.07, -1.43], ["N", 1.4, 2.27, 0.05], ["N", 1.27, -2.35, 0.05], ["N", -2.67, 0.08, 0.05], ["Si", -0.24, 2.87, -0.16], ["Si", -2.37, -1.64, -0.16], ["Si", 2.6, -1.23, -0.16], ["N", -1.01, 2.52, 1.38], ["N", 2.69, -0.38, 1.38], ["N", -1.68, -2.14, 1.38], ["Si", -2.59, 1.12, -1.33], ["Si", 0.32, -2.81, -1.33], ["Si", 2.27, 1.68, -1.33]], "-1, not settled": [["N", 0.04, -0.03, 2.44], ["N", -1.16, 1.88, -1.45], ["N", -1.03, -1.96, -1.46], ["N", -2.66, -0.07, 0.02], ["N", 2.25, 0.05, -1.45], ["N", 1.31, 2.34, 0.01], ["N", 1.41, -2.3, 0.02], ["Si", 2.63, 1.2, -0.18], ["Si", -0.25, -2.89, -0.2], ["Si", -2.37, 1.69, -0.18], ["N", -1.72, 2.02, 1.38], ["N", 2.71, 0.33, 1.34], ["N", -1.02, -2.54, 1.35], ["Si", -2.58, -1.11, -1.35], ["Si", 0.34, 2.8, -1.35], ["Si", 2.28, -1.7, -1.35]]}}}, "notes": {"on all the methods": ["Charges from +1 to −1 were calculated, in a supercell of 84 atoms whose images lie 9.6 Å apart. There, at one mean-value k-point, away from Γ, VASP relaxed 45 defect structures with PBEsol, and then, with r²SCAN, the best at each charge that the defect held. A relaxation stops, often at its first step in the second functional, once it is predicted to gain under 4 meV more in the first or 8 meV in the second (16 after its first step), and that gain is counted. One that runs out of steps may have up to 50 meV left. The size correction (after Kumagai and Oba) uses a static permittivity of 7.6 to 7.8 by axis. Of the structures in PBEsol, 28 began from random places, at charges of +1, 0 and −1, and three of these came to no usable end. Where PBEsol left other forms near the best there, the lowest few were relaxed in r²SCAN too. That stage, with its finds carried to nearby charges, lowered the first supercell's own state by 0.18 eV at −1.", "At a charge of −1 the defect has more electrons than its kind usually holds. The extra electrons may be trapped on the host's atoms beside it, and no run shows whether they would be lower if trapped far away.", "Only its likeliest places and some random ones were calculated, so a lower one may have been missed.", "A guest that takes a host atom's site, and leaves that atom between the others, can count as this defect too, but the search often misses such forms. The values aren't compared with those of the two as separate defects, which may cost less.", "Only the nearest neighbours are listed, so longer bonds may be left out.", "Every value leaves out spin–orbit coupling, which in r²SCAN hardly changes the host's gap.", "The host was relaxed with its symmetry kept. On a coarser k-mesh that both codes took, VASP's gap with the supercell's PAW files differs from our DFT code's in HSE06 by +0.006 eV (+0.1%), and in DD-RSH-CAM by +0.043 eV (+0.6%). The conduction-band bottom is set by our DFT code's gap, so depths below it from VASP's cells would change by as much against VASP's own.", "DD-RSH-CAM's share of exact exchange comes from the electronic permittivity in r²SCAN, and wasn't made self-consistent. Fitted to the screening in the random-phase approximation on r²SCAN's bands, its inverse range is 1.46 Å⁻¹.", "The search can still miss a lower structure. In 91 settled defects of a random sample, twelve further random starting structures at each charge that they held lowered the least energy at some Fermi level by over 0.1 eV in 11, in r²SCAN's first supercell. The median of those falls was 0.4 eV (17% of the gap), and the largest 1.9 eV. Counting unstable charges too, 27 of 424 states fell by over 0.1 eV. This record's values include no such further random structures.", "At a charge of −1, the stage with random starts replaced the search's earlier state, for a gain of under 0.5 eV. That earlier state didn't go on to any larger supercell or hybrid, where it could be the lower. ", "To scale any error here, 0.1 eV is 1.6% of this crystal's gap in HSE06. The tests and other runs of ours that the methods' notes cite mostly used earlier builds of the programs."], "on r²SCAN": ["Aligned by the mean electrostatic potential, HSE06's valence-band top lies 0.71 eV below r²SCAN's, and its conduction-band bottom 0.09 eV above r²SCAN's, whose gap is 5.33 eV with the supercell's settings. Unless it is said below, a deep level stays put while those edges move, so its depth changes by that edge's shift.", "With r²SCAN, VASP also relaxed the states that are stable or nearly so in a larger supercell, of 168 atoms whose images lie 13.4 Å apart, and corrected them likewise. That changed their energies by −0.02 eV at +1 and +0.10 eV at −1. The results include those changes, while the structures are the first cell's. Any other charge takes the change of the nearest one that was repeated. Counting from the valence-band top, the first cell alone gave (+1/−1) unsettled at 5.22 eV.", "At a charge of +1, it has 7 N at 2.47 to 2.67 Å and 3 Si at 2.88 Å. At a charge of −1, it has 7 N at 2.44 to 2.70 Å and 3 Si at 2.91 Å, and one Si atom has moved 0.8 Å off its site.", "From its element at 0 K, whatever else that would form, it costs 0.13 eV less.", "These further numbers aren't settled. A state at a charge of 0 isn't counted, since a carrier might trap itself more deeply. If it is counted, then by r²SCAN's own states, at +1, 0 and −1, the metastable (+1/0) lies 0.41 eV below the conduction-band bottom. At a charge of 0 the search for a trapped electron found one that is bound by 0.81 eV, but only 13% of it lies on its leading atom. The distortion that traps the electron costs 1.71 eV, so that its light would peak at 3.61 eV.", "A charge more negative than 0 would be unusual for this defect, and isn't counted. Whether a charge more negative than +1 is stable isn't known, since that turns on an energy that this method can't give.", "These numbers aren't settled, and are only for information. With the Fermi level at the valence-band top, the formation energy came out at 8.36 eV at a charge of −1. Counted from the valence-band top, the runs put the level (+1/−1) at 5.28 eV.", "N₂ is taken as no richer than at 1000 K and 1 bar, and all else is at 0 K. With the Fermi level less than 2.20 eV above the valence-band top its energy is below zero, so it would form until it had pushed the Fermi level back.", "HSE06 often makes so wide a gap too narrow, by a few tenths of an eV or, in the widest, by over 2 eV, so levels may lie further from one edge or both than is given, and one just inside the true gap may be missed. The edges' error also passes into the formation energies of charged states, and of those with a shallow or localised carrier.", "The chemical potentials rest on energies at 0 K in r²SCAN, by our DFT code, of the elements, the host and any competing phases, each relaxed within its symmetry and searched for lower magnetic states in small cells. Those phases were picked from lists of known and predicted crystals by earlier calculations and learned potentials' estimates, so one may have been missed. Unmeasured cells that seem to be only the host with a little of the guest weren't counted.", "The potentials depend on a compound of which our lists have no measured structure. If it isn't really so stable, the defect would usually cost less."], "on HSE06": ["Our DFT code then relaxed the perfect cell and three of the defect's structures in HSE06, on the same lattice. The perfect cell's atoms moved by up to 0.01 Å, which gained 0.01 eV, and the defect's structures were given the same moves beforehand. The valence-band top and the gap of 6.13 eV are HSE06's by our DFT code for the crystal's own cell, whose atoms were relaxed likewise, but on a k-mesh and with its symmetry kept. That hardly changed the gap.", "The study in r²SCAN has these doubts. A charge more negative than 0 would be unusual for this defect, and isn't counted. Whether a charge more negative than +1 is stable isn't known, since that turns on an energy that this method can't give. The hybrid started only from its structures, so a level beside a charge of −1 isn't settled here either.", "At each structure's end our DFT code searched for a lower electronic state, with the net spin free. The atoms were held in that search, so it can miss a state that is lower only once they have moved. For the states that count it found none more than 0.03 eV lower.", "With r²SCAN, VASP also relaxed the states that are stable or nearly so in a larger supercell, of 168 atoms whose images lie 13.4 Å apart, and corrected them likewise. That changed their energies by −0.02 eV at +1 and +0.10 eV at −1. HSE06 wasn't run in that cell, and its energies at those charges are given the same changes. Any other charge takes the change of the nearest one that was repeated.", "As the Fermi level rises through the gap, the defect's charge seems to go from +1 to −1. (+1/−1) isn't settled: at a charge of 0, the search for a trapped electron found, as its lowest, one that has at most a quarter of its orbital on any one atom, and whose depth this method can't give. Whatever that state's energy, the charges +1 and −1 cross 5.17 eV above the valence-band top and 0.96 eV below the conduction-band bottom, so the donor level is at least that deep. The charge of −1 may not be stable at all, since the state at a charge of 0 may lie lower.", "Counting from the valence-band top, the study from r²SCAN's energies, in the same gap, has (+1/−1) unsettled at 5.28 eV. Not all of that study's levels are settled.", "At a charge of +1, it has 7 N at 2.47 to 2.68 Å and 3 Si at 2.89 Å. At a charge of −1, it has 7 N at 2.45 to 2.70 Å and 3 Si at 2.91 Å, and one Si atom has moved 0.8 Å off its site.", "The defect's own relaxation in HSE06 gained 0.00 eV at +1 and 0.02 eV at −1.", "These further numbers aren't settled. A state at a charge of 0 isn't counted, since a carrier is held only weakly or loosely, and a distortion that wasn't calculated might trap it. If it is counted, then by HSE06's own states, at +1, 0 and −1, the metastable (+1/0) lies 0.42 eV below the conduction-band bottom, and the uncounted state at a charge of 0 misses being stable by 0.54 eV.", "HSE06 often makes so wide a gap too narrow, by a few tenths of an eV or, in the widest, by over 2 eV, so levels may lie further from one edge or both than is given, and one just inside the true gap may be missed."], "on DD-RSH-CAM": ["Our DFT code then relaxed the perfect cell and three of the defect's structures in DD-RSH-CAM, on the same lattice. The perfect cell's atoms moved by up to 0.02 Å, which gained 0.04 eV, and the defect's structures were given the same moves beforehand. The valence-band top and the gap of 7.26 eV are DD-RSH-CAM's by our DFT code for the crystal's own cell, whose atoms were relaxed likewise, but on a k-mesh and with its symmetry kept. That widened the gap by 0.02 eV. DD-RSH-CAM's share of exact exchange falls from 100% at short range to 25% at long range, which is the inverse of the crystal's electronic permittivity, and is half way between at 0.3 Å.", "The study in r²SCAN has these doubts. A charge more negative than 0 would be unusual for this defect, and isn't counted. Whether a charge more negative than +1 is stable isn't known, since that turns on an energy that this method can't give. The hybrid started only from its structures, so a level beside a charge of −1 isn't settled here either.", "At each structure's end our DFT code searched for a lower electronic state, with the net spin free. The atoms were held in that search, so it can miss a state that is lower only once they have moved. For the states that count it found none more than 0.03 eV lower.", "With r²SCAN, VASP also relaxed the states that are stable or nearly so in a larger supercell, of 168 atoms whose images lie 13.4 Å apart, and corrected them likewise. That changed their energies by −0.02 eV at +1 and +0.10 eV at −1. DD-RSH-CAM wasn't run in that cell, and its energies at those charges are given the same changes. Any other charge takes the change of the nearest one that was repeated.", "As the Fermi level rises through the gap, the defect's charge seems to go from +1 to −1. (+1/−1) isn't settled: at a charge of 0, the search for a trapped electron found, as its lowest, one that has at most a quarter of its orbital on any one atom, and whose depth this method can't give. Whatever that state's energy, the charges +1 and −1 cross 5.91 eV above the valence-band top and 1.36 eV below the conduction-band bottom, so the donor level is at least that deep. The charge of −1 may not be stable at all, since the state at a charge of 0 may lie lower.", "Counting from the valence-band top, the study from r²SCAN's energies, in HSE06's gap of 6.1 eV, has (+1/−1) unsettled at 5.28 eV. Not all of that study's levels are settled.", "At a charge of +1, it has 7 N at 2.45 to 2.68 Å and 3 Si at 2.88 Å. At a charge of −1, it has 7 N at 2.45 to 2.70 Å and 3 Si at 2.90 Å, and one Si atom has moved 0.8 Å off its site.", "The defect's own relaxation in DD-RSH-CAM gained 0.01 eV at +1 and 0.03 eV at −1.", "These further numbers aren't settled. A state at a charge of 0 isn't counted, since a carrier is held only weakly or loosely, and a distortion that wasn't calculated might trap it. If it is counted, then by DD-RSH-CAM's own states, at +1, 0 and −1, the metastable (+1/0) lies 0.79 eV below the conduction-band bottom, and the uncounted state at a charge of 0 misses being stable by 0.56 eV."]}, "run_times": ["HSE06 single point, with a search for lower states, in our DFT code (84 atoms): 182 s on 8 vCPUs (AMD EPYC).", "HSE06 relaxation, with a search for lower states, in our DFT code, 4 runs (84 to 85 atoms): 106 to 503 s each on 8 vCPUs (AMD EPYC, Intel Xeon).", "HSE06 band edges of the host in our DFT code (28 atoms): 16 s on 16 vCPUs (AMD EPYC).", "HSE06 relaxation of the host's own cell in our DFT code (28 atoms): 45 s on 8 vCPUs (AMD EPYC).", "HSE06 band edges of the host in our DFT code (28 atoms): 135 s on 8 vCPUs (Intel Xeon).", "DD-RSH-CAM single point, with a search for lower states, in our DFT code (84 atoms): 237 s on 8 vCPUs (AMD EPYC).", "DD-RSH-CAM relaxation, with a search for lower states, in our DFT code, 4 runs (84 to 85 atoms): 117 to 808 s each on 8 vCPUs (AMD EPYC, Intel Xeon).", "DD-RSH-CAM band edges of the host in our DFT code (28 atoms): 34 s on 16 vCPUs (AMD EPYC).", "DD-RSH-CAM relaxation of the host's own cell in our DFT code (28 atoms): 90 s on 8 vCPUs (AMD EPYC).", "DD-RSH-CAM band edges of the host in our DFT code (28 atoms): 92 s on 8 vCPUs (AMD EPYC).", "HSE06 single point of a reference in our DFT code (1 atoms): 30 s on 8 vCPUs (AMD EPYC).", "r²SCAN single point, with a search for lower states, in our DFT code, 3 runs (84 to 85 atoms): 33 to 100 s each on 8 vCPUs (AMD EPYC, Intel Xeon).", "r²SCAN single point of a reference in our DFT code (1 atoms): 5 s on 8 vCPUs (AMD EPYC)."]}